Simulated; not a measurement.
{"formula": "TiWB4", "space_group": "Immm", "property": "orbital make-up of the electronic states", "method": {"name": "r²SCAN, with Löwdin's projections of the states", "program": "our DFT code", "known_error": "In our tests on 61 crystals, our DFT code and VASP agreed within 0.05 eV on a centre and 1 point on a share nine times in ten, but another choice of orbitals often changes a share by 10 to 60% of itself, and typically moves a centre by 0.1 eV, or by 0.3 for an early metal's d and 0.7 for a metal's p."}, "notes": ["Our DFT code projects the states on free atoms' orbitals, made orthogonal by Löwdin's method, and our own script averages over energy, so counts and shares are approximate.", "A shell's centre is the mean energy of the middle 80% of its filled states, over all its element's atoms, and its marks are the means around their 10% and 90% points. Its count includes its share of the bonds, so a formally empty shell has one too.", "Energies are from the Fermi level, and states are counted down to −17 eV. A shell may have gaps between its marks, so its centre is a mean and needn't be a level. Weight in a distant band can pull a mark far out, and the centre too.", "Densities of states are of both spins, and are converged to about 5%, except beside narrow peaks and in dips. Those at the Fermi level are averaged over about 0.1 eV, so beside a steep edge they take in its tail.", "The rest of the states lies in shells that aren't named, such as most elements' outer s, or in no orbital, as between the atoms. Most metals' empty p shells aren't projected on, so their neighbours' counts and shares take in part of that weight.", "These states are calculated without spin–orbit coupling, which would split W 5d."], "values": {"filled_shells": {"Ti 3d": {"electrons_per_atom": 2.9, "centre_eV": -3.9, "lower_mark_eV": -9.1, "upper_mark_eV": -0.6}, "W 5d": {"electrons_per_atom": 4.9, "centre_eV": -4.75, "lower_mark_eV": -10.0, "upper_mark_eV": -0.7}, "B 2p": {"electrons_per_atom": 2.6, "centre_eV": -6.58, "lower_mark_eV": -11.4, "upper_mark_eV": -3.3}}, "states_at_the_fermi_level_per_eV_per_atom": 0.3, "mean_states_per_eV_per_atom_in_ranges_from_the_fermi_level": {"−1.5 to 0 eV": 0.22, "−0.3 to 0 eV": 0.31, "0 to 0.3 eV": 0.29, "0 to 1.5 eV": 0.44}, "shares_at_the_fermi_level_percent": {"W 5d": 44, "Ti 3d": 30, "B 2p": 22, "the rest": 3}, "states_at_the_fermi_level_per_eV_per_atom_of_its_element": {"Ti 3d": 0.55, "W 5d": 0.8, "B 2p": 0.099}}, "structure": {"cell": {"a": 3.044, "b": 5.264, "c": 6.407}, "sites": [["Ti", "2a", 0, 0, 0], ["W", "2c", 0.5, 0.5, 0], ["B", "8l", 0, 0.3341, 0.2531]], "relaxed_in": "r²SCAN", "starting_structure": "a calculated one from the Alexandria database"}, "ground_state": {"method": "r²SCAN", "program": "our DFT code", "energy_above_hull_meV_per_atom": 87, "magnetic_order": "none"}, "notes_on_the_results": {"notes": ["Within 1.5 eV of the Fermi level the density of states, per eV and atom and averaged over about 0.1 eV, is highest (0.57) at +1.05 eV. Within 1.5 eV of the Fermi level it is lowest (0.10) at the lower end of that range."]}, "run_times": {"this_property": ["Our DFT code, r²SCAN single point with density of states (6 atoms, 13×13×13 k-mesh, 25×25×25 k-mesh for the density of states): 19 s on 16 vCPUs (AMD EPYC)."]}}